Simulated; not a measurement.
{"formula": "Zr4Fe4Si7", "space_group": "I4/mmm", "property": "surface energy and work function", "of": {"face": "(1 1 0)", "termination": "half a plane of Si, with half a plane of Fe at 0.74 Å, half a plane of Si at 1.47 Å and 2 Si at 1.57 Å beneath it as cut"}, "method": {"name": "r²SCAN on a slab", "program": "dft", "known_error": "In our r²SCAN tests on four faces of Fe and Ni, work functions were 0.25 to 1.0 eV too low, and Fe's mean surface energy matched measurement; other magnets' are untested."}, "notes": ["The slab was started in the crystal's magnetic order, and no other was tried at the face.", "The surface stress is rough: in our test on one face of a metal, it went from 0.8 to 1.9 N/m with the mesh and the thickness.", "The moments are sizes, for each element's outermost atoms, however deep those lie. Each is within a sphere whose radius is about 0.4 of its atom's shortest bond, so a change in that bond at the face changes the value by that alone.", "The cut isn't flat, but goes round some atoms.", "The cut breaks 17.3 Fe–Si (2.41 to 2.43 Å), 17.3 Zr–Fe (3.07 to 3.09 Å), 10.8 Zr–Si (2.76 to 2.85 Å) and 4.3 Si–Si (2.37 Å) bonds per nm², for the two new faces together.", "The slab is bare and stoichiometric. A learned potential (PET-OMat) chose its cut and starting positions, from which r²SCAN relaxed it. A reconstruction may have been missed, and no other thickness was tried.", "The remaining notes are on the crystal's structure and ground state.", "r²SCAN can give a metal moments that are too large, or that the real one lacks, and can choose the wrong order."], "caution": "Some of these results are doubtful; see the notes after them.", "values": {"surface_energy_J_per_m2": 2.18, "work_function_eV": 4.62, "tensile_surface_stress_averaged_over_directions_N_per_m": 0.4, "outer_atoms_move_out_from_slab_middle_A": {"Si": -0.11}, "moment_within_spheres_of_topmost_atoms_μB": {"Fe": 2.42}, "their_moment_within_spheres_in_the_crystal_μB": {"Fe": 1.73}}, "structure": {"cell": {"a": 13.122, "c": 4.996}, "sites": [["Zr", "8h", 0.3632, 0.3632, 0], ["Zr", "8i", 0.1973, 0, 0], ["Fe", "16k", 0.1478, 0.6478, 0.25], ["Si", "4e", 0, 0, 0.2489], ["Si", "8h", 0.2103, 0.2103, 0], ["Si", "8i", 0.4098, 0, 0], ["Si", "8j", 0.201, 0.5, 0]], "relaxed_in": "r²SCAN", "starting_structure": "a measured one from the Crystallography Open Database", "slab": {"atoms": 120, "thickness_A": 18.6, "surface_cell": {"a": 5.0, "b": 18.56, "gamma": 90.0}}}, "ground_state": {"method": "r²SCAN", "program": "dft", "energy_above_hull_meV_per_atom": 0, "magnetic_order": "antiferromagnetic"}, "notes_on_the_results": {"notes": ["Relaxing forms new Fe–Si bonds of 2.59 Å in place of severed ones.", "It moves Si atoms by up to 1.4 Å, so the values are of a face that has rearranged, and may no longer end as it was cut."]}, "run_times": {"this_property": ["The learned potential PET-OMat, first guess at the structure, which DFT may not use (60 atoms): 14 s on 4 vCPUs (Intel Xeon).", "The learned potential PET-OMat, screening and relaxations of candidate slabs, 6 runs: from 10 s (at most 96 atoms) to 3.1 min (at most 150 atoms, 2 faces) on 16 vCPUs (AMD EPYC), summing to 9.7 min.", "r²SCAN relaxation in a fixed cell (60 atoms, 24 k-points, spin-polarised, cell with vacuum, 6 steps): 22 min on 16 vCPUs (AMD EPYC).", "r²SCAN relaxation in a fixed cell, 2 runs (120 atoms, 16 k-points, spin-polarised, cell with vacuum, 6 steps): 90 min to 2.3 h each on 32 vCPUs (AMD EPYC).", "r²SCAN single point, 3 runs (60 atoms, spin-polarised): from 5.1 min (275 k-points) to 17 min (55 k-points, cell with vacuum) on 16 vCPUs (AMD EPYC), summing to 29 min.", "r²SCAN single point, 3 runs (spin-polarised): from 2.5 min (60 atoms, 264 k-points) to 73 min (120 atoms, 22 k-points, cell with vacuum) on 32 vCPUs (AMD EPYC), summing to 92 min.", "Together these used 188 vCPU-hours.", "These runs were for 3 cuts of its faces together."]}}